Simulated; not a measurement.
{"formula": "ScFe2", "space_group": "P6_3/mmc", "property": "Bader charges", "method": {"name": "r²SCAN, with Bader's analysis of the density", "program": "our DFT code", "known_error": "In our tests on over 100 crystals, our DFT code's and VASP's mean charges of an element differed by 0.01 e in the median, and by about 0.3 e at most, in perchlorates, where our DFT code's match a calculation with all the electrons."}, "notes": ["A Bader charge is not an oxidation state: in a salt it's usually smaller, and in an alloy it also counts how the atoms share the space.", "Our own script averages the atoms' charges, and gives any maximum of the density on a bond between two like atoms of a non-metal or metalloid to those atoms.", "Electrons between the atoms, as in an electride, count as an atom's unless the density has a maximum there.", "The remaining notes are on the crystal's structure and ground state.", "r²SCAN puts the magnetic metals Cr, Fe and Co too low in energy beside many of their compounds, so one that has been made can seem unstable, most of all where that element is among its competing phases.", "r²SCAN can give a metal moments that are too large, or that the real one lacks, and can choose the wrong order."], "structure": {"cell": {"a": 4.989, "c": 8.134}, "sites": [["Sc", "4f", "1/3", "2/3", 0.0631], ["Fe", "2a", 0, 0, 0], ["Fe", "6h", 0.8331, 0.6662, 0.25]], "relaxed_in": "r²SCAN", "starting_structure": "a calculated one from the Materials Project"}, "values": {"mean_charges_e": {"Sc": 1.42, "Fe": -0.71}, "mean_basin_volumes_Å3": {"Sc": 11.2, "Fe": 16.3}}, "ground_state": {"method": "r²SCAN", "program": "our DFT code", "energy_above_hull_meV_per_atom": 18, "magnetic_order": "ferrimagnetic"}, "notes_on_the_results": {"notes": ["The remaining notes are on the crystal's structure and ground state.", "The crystal lies 18 meV per atom above another structure of this formula, a measured one (COD 1523284) in space group Fd-3m."]}, "run_times": {"this_property": ["Our DFT code, r²SCAN single point with Bader charges (12 atoms, 600 k-points, spin-polarised): 32 s on 16 vCPUs (AMD EPYC)."]}}